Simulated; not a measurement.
{"formula": "PdSn2", "space_group": "I4_1/acd", "property": "relaxed structure and ground state", "method": {"name": "PBE", "program": "VASP 6.6.1", "in_general": "The crystal is relaxed with density functional theory in VASP, a plane-wave PAW code, using PBE, a GGA functional, with spin. DFT starts from a learned potential's guess (PET-MAD or PET-OMat) where that lies near the starting structure, and from the starting structure too where the guess goes far. A few collinear magnetic orders are tried wherever a moment survives, and the relaxation keeps the starting symmetry unless such an order lowers it. All this is at 0 K, for perfectly ordered crystals, without zero-point energy, spin–orbit coupling, a Hubbard U or long-range dispersion forces. VASP gives the energies, forces and stresses, and our own optimiser moves the atoms and the cell, with the stress corrected for the finite cutoff."}, "values": {"volume_Å3_per_atom": 22.53, "density_g_per_cm3": 8.45, "formation_energy_eV_per_atom": -0.38, "band_gap_eV": 0.0, "magnetic_order": "none"}, "structure": {"origin_choice": 2, "cell": {"a": 6.593, "c": 24.873}, "sites": [["Pd", "16d", 0, 0.25, 0.3169], ["Sn", "16e", 0.2477, 0, 0.25], ["Sn", "16f", 0.1586, 0.4086, 0.125]], "relaxed_in": "PBE", "starting_structure": "a measured one from the Crystallography Open Database", "before_relaxation": {"space_group": "I4_1/acd", "origin_choice": 2, "cell": {"a": 6.491, "c": 24.353}, "sites": [["Pd", "16d", 0, 0.25, 0.3167], ["Sn", "16e", 0.2474, 0, 0.25], ["Sn", "16f", 0.1578, 0.4078, 0.125]]}}, "measured": ["Measured at an unlisted temperature: a = 6.491 Å and c = 24.353 Å (Solid State Sciences 6, 147, 2004; COD 1536200). The relaxed volume is 5.4% larger. In the measured cell, the relaxed fractional coordinates put every atom within 0.01 Å of its measured place."], "notes_on_the_results": {"notes": ["Relaxed PdSn₂: space group I4_1/acd, 24 atoms in the primitive cell, 22.53 Å³ per atom, 8.45 g/cm³", "Neighbours: Pd has 8 Sn (2 at 2.86 and 6 at 2.87 Å) and 1 Pd at 2.89 Å. Sn1 has 4 Pd (2 at 2.86 and 2 at 2.87 Å) and 6 Sn (2 at 3.23 and 4 at 3.30 Å). Sn2 has 4 Pd at 2.87 Å and 3 Sn (1 at 2.96 and 2 at 3.23 Å).", "Formation energy: −0.380 eV per atom, from fcc Pd (space group Fm-3m, ferromagnetic in PBE, unlike the real metal) and grey Sn (space group Fd-3m).", "Magnetism: no moments. No lower state came from starting with parallel spins.", "Band gap (PBE): none, so it is a metal. The density of states at the Fermi level, averaged over about 0.1 eV, is 0.40 per eV per atom."]}, "run_times": {"this_calculation": ["The learned potential PET-MAD, first guess at the structure, which DFT may not use (24 atoms): 11 s on 4 vCPUs (AMD EPYC).", "VASP, PBE single point, 4 runs (24 atoms): from 2.5 min (9 k-points, spin-polarised, light settings) to 6.8 min (100 k-points) on 32 vCPUs, summing to 17 min.", "The learned potential PET-OMat, finite-difference Hessian to precondition DFT's relaxation (24 atoms): 8 s on 4 vCPUs (Intel Xeon).", "VASP, PBE relaxation (24 atoms, 75 k-points, 3 steps): 13 min on 32 vCPUs (AMD EPYC).", "VASP, PBE single point with band energies (24 atoms, 100 k-points, bands at 49 k-points): 21 min on 32 vCPUs (AMD EPYC).", "Together these used 27 vCPU-hours."]}}